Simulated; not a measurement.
{"series": "Wet etching by H₂SO₄, with 3 further water molecules: SiF–NHSiH₃, with F or NHSiH₃ on the centre", "what_changes": "the number of NHSiH₃ groups on the centre", "about": "These values are gathered from the members' own records, and the series may have further members that aren't given here. A pair of members is compared in the methods that have both. The methods disagree on it if two put it in opposite orders, each by more than any stated margin, and it's otherwise too close to tell if one is within that margin. Signs are counted likewise. A percentage is null where the mean size is within the margin. Agreement between methods doesn't show that they're right.", "quantities": [{"quantity": "the free-energy barrier at 25 °C, in kJ/mol, as the largest rise from the separate reactants, their complex or an intermediate", "methods_and_checks": ["Each cluster is a free molecule, whose name gives the bond that breaks after a dash, or as atoms 1 and 2 of its SMILES, and one step's rate isn't a film's etch rate. The functionals' values are def2-TZVPD single points by PySCF 2.15.1, in SMD water unless another continuum is named, on B3LYP-D4's structures, which a learned potential proposed, and with B3LYP-D4's vibrations. Any CCSD(T) is Psi4 1.11's DLPNO, with MP2's correction to the basis limit and ωB97M-V's solvation. The separate reactants are the cluster alone, and the etchant with its waters, each at 1 mol/L but for water, which is pure. Every method's barrier is along the path whose top is the lowest found by ωB97M-V, though it may start from a minimum beside that path, and every method's highest free energy is on that same path, which needn't be the lowest by the other methods. These calculations missed their check against measurements. ωB97M-V's barriers are 13 kJ/mol (17%) off on average for molecules in water, and order 49 of 53 clearly different pairs rightly, but its differences are about as far off as the measured ones are large. Against films' etch rates it's 27 kJ/mol (30%) off for Si, Ge and their compounds, and 44 (54%) too low for metals' oxides. It orders only 24 of 35 clear pairs of films rightly, and wrongly makes nitride faster than silica in dilute HF, and Ge slower than Si in H₂O₂.", "The etchant's parts start together, and the cost of bringing them together from a dilute bath is left out."], "members": [{"member": "SiF₃–NHSiH₃", "note": "Associative. Its zero leaves out the coming together of HSO₄⁻ and H₃O⁺ from a dilute bath, whose free energy is +21 kJ/mol by ωB97M-V at 1 mol/L, from three waters round each. Its record lists a doubt.", "PBE0-D3(BJ)": 49.9, "r²SCAN-D4": 50.3, "LC-ωPBE-D3(BJ)": 62.0, "ωB97M-V in C-PCM": 57.1}, {"member": "Si(NHSiH₃)₂F–NHSiH₃", "note": "Associative. Its zero leaves out the coming together of HSO₄⁻ and H₃O⁺ from a dilute bath, whose free energy is +21 kJ/mol by ωB97M-V at 1 mol/L, from three waters round each. Its record lists a doubt.", "PBE0-D3(BJ)": 26.3, "r²SCAN-D4": 26.0, "ωB97M-V in C-PCM": 24.6}]}, {"quantity": "the path's highest free energy above the separate reactants at 25 °C, in kJ/mol", "methods_and_checks": ["Each cluster is a free molecule, whose name gives the bond that breaks after a dash, or as atoms 1 and 2 of its SMILES, and one step's rate isn't a film's etch rate. The functionals' values are def2-TZVPD single points by PySCF 2.15.1, in SMD water unless another continuum is named, on B3LYP-D4's structures, which a learned potential proposed, and with B3LYP-D4's vibrations. Any CCSD(T) is Psi4 1.11's DLPNO, with MP2's correction to the basis limit and ωB97M-V's solvation. The separate reactants are the cluster alone, and the etchant with its waters, each at 1 mol/L but for water, which is pure. Every method's barrier is along the path whose top is the lowest found by ωB97M-V, though it may start from a minimum beside that path, and every method's highest free energy is on that same path, which needn't be the lowest by the other methods. These calculations missed their check against measurements. ωB97M-V's barriers are 13 kJ/mol (17%) off on average for molecules in water, and order 49 of 53 clearly different pairs rightly, but its differences are about as far off as the measured ones are large. Against films' etch rates it's 27 kJ/mol (30%) off for Si, Ge and their compounds, and 44 (54%) too low for metals' oxides. It orders only 24 of 35 clear pairs of films rightly, and wrongly makes nitride faster than silica in dilute HF, and Ge slower than Si in H₂O₂.", "The etchant's parts start together, and the cost of bringing them together from a dilute bath is left out."], "members": [{"member": "SiF₃–NHSiH₃", "ωB97M-V": 40.6, "PBE0-D3(BJ)": 43.8, "r²SCAN-D4": 40.0, "LC-ωPBE-D3(BJ)": 43.9, "ωB97M-V in C-PCM": 41.2}, {"member": "Si(NHSiH₃)₂F–NHSiH₃", "PBE0-D3(BJ)": 26.3, "r²SCAN-D4": 26.0, "LC-ωPBE-D3(BJ)": 23.5, "ωB97M-V in C-PCM": 15.1}]}, {"quantity": "the free energy of the whole reaction with the neutral reagent, between separate molecules with no explicit water at 25 °C, in kJ/mol", "methods_and_checks": ["Each cluster is a free molecule, whose name gives the bond that breaks after a dash, or as atoms 1 and 2 of its SMILES, and one step's rate isn't a film's etch rate. The functionals' values are def2-TZVPD single points by PySCF 2.15.1, in SMD water unless another continuum is named, on B3LYP-D4's structures, which a learned potential proposed, and with B3LYP-D4's vibrations. Any CCSD(T) is Psi4 1.11's DLPNO, with MP2's correction to the basis limit and ωB97M-V's solvation. The separate reactants are the cluster alone, and the etchant with its waters, each at 1 mol/L but for water, which is pure.", "Against eight measured equilibria, ωB97M-V's net reactions are 28 kJ/mol (109%) too favourable for the four in which HF replaces a borate's OH, and 6 (47%) off on average for the rest."], "members": [{"member": "SiF₃–NHSiH₃", "ωB97M-V": 19.2, "r²SCAN-D4": 14.8, "LC-ωPBE-D3(BJ)": 22.8, "CCSD(T)": 17.5, "ωB97M-V in C-PCM": 12.2}, {"member": "Si(NHSiH₃)₂F–NHSiH₃", "note": "The form of O=S(=O)(O)O[Si](F)(N[SiH3])N[SiH3] that is used has NH₂(Si)(Si) and O(S) in place of the named form's NH(Si)(Si) and OH(S), since none was found that is clearly lower by ωB97M-V.", "ωB97M-V": -32.9, "PBE0-D3(BJ)": -30.7, "r²SCAN-D4": -35.9, "LC-ωPBE-D3(BJ)": -32.2, "CCSD(T)": -34.1, "ωB97M-V in C-PCM": -26.8}]}]}